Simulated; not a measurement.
{"formula": "AgBiP2Se6", "space_group": "R-3", "property": "relaxed structure and ground state", "method": {"name": "rVV10", "program": "VASP 6.6.1", "in_general": "The crystal is relaxed with density functional theory in VASP, a plane-wave PAW code, using rVV10, a nonlocal van der Waals functional, with spin. DFT starts from a learned potential's guess (PET-MAD or PET-OMat) where that lies near the starting structure, and from the starting structure too where the guess goes far. A few collinear magnetic orders are tried wherever a moment survives, and the relaxation keeps the starting symmetry unless such an order lowers it. All this is at 0 K, for perfectly ordered crystals, without zero-point energy, spin–orbit coupling or a Hubbard U. VASP gives the energies, forces and stresses, and our own optimiser moves the atoms and the cell, with the stress corrected for the finite cutoff.", "caveats": ["Spin–orbit coupling, which is left out, may narrow or close this gap. In our tests on 266 insulators with bismuth, pooled over methods from PBE and r²SCAN to hybrids and G₀W₀, it took 0.45 eV off the gap in the median, and up to 1.7."]}, "structure": {"cell": {"a": 6.786, "c": 39.698}, "sites": [["Ag", "6c", 0, 0, 0.0959], ["Bi", "6c", 0, 0, 0.4117], ["P", "6c", 0, 0, 0.2217], ["P", "6c", 0, 0, 0.28], ["Se", "18f", 0.0052, 0.3802, 0.6285], ["Se", "18f", 0.0083, 0.6428, 0.8701]], "relaxed_in": "rVV10", "starting_structure": "a measured one from the Crystallography Open Database", "before_relaxation": {"space_group": "R-3", "cell": {"a": 6.652, "c": 39.615}, "sites": [["Ag", "6c", 0, 0, 0.0944], ["Bi", "6c", 0, 0, 0.412], ["P", "6c", 0, 0, 0.2221], ["P", "6c", 0, 0, 0.279], ["Se", "18f", 0.0012, 0.3761, 0.6278], ["Se", "18f", 0.0098, 0.6437, 0.8712]]}}, "values": {"volume_Å3_per_atom": 26.39, "density_g_per_cm3": 5.37, "formation_energy_eV_per_atom": -0.151, "band_gap_eV": 0.93, "least_direct_gap_eV": 0.99, "magnetic_order": "none"}, "measured": ["Measured at an unlisted temperature: a = 6.652 Å and c = 39.615 Å (Gave et al., Inorganic Chemistry, 2005; COD 4327327). The relaxed volume is 4.3% larger. In the measured cell, the relaxed fractional coordinates put every atom within 0.06 Å of its measured place."], "notes_on_the_results": {"notes": ["Relaxed AgBiP₂Se₆: space group R-3, 20 atoms in the primitive cell, 26.39 Å³ per atom, 5.37 g/cm³", "Neighbours: Ag has 6 Se (3 at 2.80 and 3 at 3.11 Å) [AgSe₆ octahedron, uneven bonds, angles 72 to 99°]. Bi has 6 Se at 3.02 Å [BiSe₆ octahedron, angles 79 to 95°]. P1 has 3 Se at 2.25 Å and 1 P at 2.31 Å. P2 has 3 Se at 2.24 Å and 1 P at 2.31 Å. Se1 has 1 P at 2.24 Å, 1 Bi at 3.02 Å and 1 Ag at 3.11 Å. Se2 has 1 P at 2.25 Å, 1 Ag at 2.80 Å and 1 Bi at 3.02 Å. The shortest Ag–Bi distance is 3.98 Å.", "The strongest bonds, judged by their lengths, form layers, and the shortest contact between those is Se–Se at 3.66 Å.", "DFT ends in this structure both from the starting structure and from a learned potential's guess.", "Formation energy: −0.151 eV per atom, from fcc Ag (space group Fm-3m), rhombohedral Bi (space group R-3m), black P (space group Cmce; measured enthalpies usually start from red P or else from white P, which lies higher) and trigonal Se (space group P3_121).", "Magnetism: no moments survive from a start with parallel spins.", "Band gap (rVV10): 0.93 eV, indirect, from a point near k = (0.15, 0.18, 0.15) to Γ. The least direct gap is 0.99 eV, at Γ. Spin–orbit coupling, which is left out, may narrow or close this gap. In our tests on 266 insulators with bismuth, pooled over methods from PBE and r²SCAN to hybrids and G₀W₀, it took 0.45 eV off the gap in the median, and up to 1.7. Here k is in the reciprocal axes of the conventional cell."]}, "run_times": {"this_calculation": ["VASP, rVV10 single point, 4 runs (20 atoms): from 59 s (16 k-points, spin-polarised, light settings) to 4.2 min (128 k-points) on 32 vCPUs, summing to 9.3 min.", "The learned potential PET-OMat, finite-difference Hessian to precondition DFT's relaxation, 5 runs (20 atoms): 9 to 13 s each on 4 vCPUs (AMD EPYC), summing to 58 s.", "VASP, rVV10 relaxation, 5 runs (20 atoms): from 2.0 min (16 k-points, 3 steps) to 7.7 min (16 k-points, 9 steps) on 32 vCPUs, summing to 22 min.", "VASP, rVV10 single point with band energies (20 atoms, 49 k-points, bands at 80 k-points): 5.5 min on 32 vCPUs (AMD EPYC).", "Together these used 20 vCPU-hours."]}}